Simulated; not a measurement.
{"formula": "GaVMoO6", "space_group": "P4_2nm", "property": "a calculation that gave no result", "of": {"calculation": "a switching path"}, "method": {"name": "a switching path, for the crystal as relaxed in r²SCAN+U (U = 1 eV on V and 2.7 eV on Mo)", "program": "The DFT code for the ground state"}, "notes": ["The remaining notes are on the crystal's structure and ground state.", "The gap in r²SCAN+U may be too narrow, but a U on Mo or W can also open a gap in a crystal that is really a metal.", "r²SCAN+U can choose the wrong magnetic order, or give one to a crystal that really has none.", "A U can give moments to a compound with one d electron that really has none, as it does the metal SrVO₃, and VO₂, whose ions really pair."], "structure": {"cell": {"a": 4.502, "c": 9.159}, "sites": [["Ga", "2a", 0, 0, 0], ["V", "2a", 0, 0, 0.3369], ["Mo", "2a", 0, 0, 0.665], ["O", "4c", 0.1957, 0.1957, 0.4982], ["O", "4c", 0.201, 0.201, 0.1691], ["O", "4c", 0.2054, 0.2054, 0.8336]], "relaxed_in": "r²SCAN+U (U = 1 eV on V and 2.7 eV on Mo)", "starting_structure": "a calculated one from the Alexandria database"}, "ground_state": {"method": "r²SCAN+U", "program": "dft", "energy_above_hull_meV_per_atom": 11, "magnetic_order": "antiferromagnetic"}, "notes_on_the_results": {"notes": ["The polarisation would be the change from a reference, a non-polar structure halfway to the reversed crystal, and each one that DFT was given couldn't be relaxed, or changed too far as it relaxed. The search found only far references, which take a large shear, or a shift of over 1.2 Å for some atom or 0.56 Å as a root mean square. A real crystal may well not switch by so long a route."]}, "run_times": {"this_calculation": ["The learned potential PET-OMat, screening of polarisation-switching paths (36 atoms, 2 paths): 29 s on 4 vCPUs (AMD EPYC).", "r²SCAN+U relaxation, 10 runs (36 atoms, spin-polarised): from 17 s (45 k-points, 2 steps) to 80 s (30 k-points, 21 steps) on 16 vCPUs, summing to 9.5 min.", "r²SCAN+U single point, 4 runs (36 atoms, spin-polarised): from 22 s (96 k-points) to 43 s (243 k-points) on 16 vCPUs (AMD EPYC), summing to 2.1 min.", "Together these used 3.1 vCPU-hours."]}}